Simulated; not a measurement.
{"formula": "C", "crystal": "diamond", "space_group": "Fd-3m", "property": "how much a point defect lowers the lattice thermal conductivity", "of": {"defect": "Zn on C's site", "site": "8a (0.125, 0.125, 0.125)", "charge": 1, "unpaired_electrons": 3, "guest's_distance_from_that_site_in_r²SCAN_Å": 0.0, "masses_amu": {"Zn": 65.4, "C": 12.0}, "1e20_per_cm3_as_percent_of_the_atoms": 0.056}, "series": ["Defects on C's site in diamond, at a charge of +1, as scatterers of heat", "Zn on C's site in diamond, at each charge, as a scatterer of heat", "Zn on C's site in different crystals, at a charge of +1, as a scatterer of heat"], "method": {"programs": "VASP 6.6.1 for the forces, phono3py 4.13 for three-phonon scattering and the Boltzmann equation, FourPhonon 1.3 for four-phonon scattering, and our own scripts for the sum over the three lowest branches, isotope scattering (by Tamura's formula), relaxations, force constants and T-matrix", "steps": ["The defect's spin and starting structure were taken from a separate search of ours in VASP, among several structures. By that search's energies in r²SCAN, set against HSE06's band edges, this is its stable charge for Fermi levels from 0 to 1.15 eV above the valence-band top, in a gap of 5.3 eV.", "It was relaxed in r²SCAN in supercells of 64 and 216 sites, and from r²SCAN's structure in HSE06 and in PBEsol in 64, each at that method's own lattice constants, in a uniform background charge, with its spin held. Since one k-point can distort a defect in the small supercell, r²SCAN relaxed it there with 4 symmetric ones, and the force that one alone then leaves was taken out of the other two methods' relaxations. Its distances and stretching constants are given for the large supercell in r²SCAN, and for the small one in the other two. ", "In each of those, force constants were calculated for the guest and its first neighbours, and for any far-moved or spin-bearing atoms and their neighbours, by moves of ±0.02 Å, with symmetry used for equivalent atoms. In r²SCAN's small supercell that was done for the nearest 17 atoms, out to about the second neighbours, and every method takes the outer ones' part from there. HSE06 and PBEsol take the change from the small supercell to the large one from r²SCAN. Further out, to about 7 Å, the change in the force constants comes from the defect's strain and the pure crystal's third-order constants.", "Each phonon's rate of scattering is the T-matrix's, which holds to all orders for one defect in an endless crystal (after Mingo and others, 2010). It's averaged over the defect's orientations, multiplied by the concentration, and added to the phonon's other rates. A rate that is given for a frequency is a weighted mean over the phonons within about 12% of it, each scaled to it as the fourth power (or within about 20% and as the square, for the pure crystal's). So near a sharp resonance it can be far from the rate at that very frequency. Mass and bonds interfere, so their separate parts don't add up to the whole. A resonance here is a frequency at which one scattering channel's phase shift rises through an odd multiple of π/2, where that channel scatters as strongly as it can. It may be sharp or very broad, and is counted only if the shift goes on by at least 0.1π before it falls back. The shifts are found with the crystal's spectrum smoothed over about 0.2% of its highest frequency, so a resonance that needs a sharper feature of that spectrum, such as a flat band's edge, isn't counted. In 200 tests on coarser grids of frequencies and wavevectors, 96% gave the same result within 3%. In the others the lowest resonance moved by up to 60%, or was found on only one grid.", "The pure crystal was relaxed in each method, at 0 K and with no thermal expansion. HSE06's was relaxed in r²SCAN with the hybrid's change in the forces and stress added, as found in a supercell of 64 atoms.", "Its harmonic force constants come from moving each atom by ±0.02 Å, in r²SCAN in a supercell of 216 atoms. HSE06's and PBEsol's are those, plus the method's own difference from r²SCAN in 64 atoms. Each supercell has one k-point, away from Γ, and a cutoff of 420 eV.", "Its third- and fourth-order constants were fitted to the forces in small, randomly shaken supercells, in r²SCAN and in PBEsol. HSE06 has no fit of its own. It takes r²SCAN's, with the third order multiplied by 1.06, the ratio of the two methods' cubic forces in one shaken supercell.", "The conductivity is the lattice's alone, with three-phonon, four-phonon and natural isotope scattering, and is a mean over directions unless one is named. Relaxation times were summed over a mesh of 29,791 wavevectors, except in the three lowest branches, which our own script summed over 6,000 distinct ones that crowd towards Γ. There the three- and four-phonon rates are interpolated, with the three-phonon ones near Γ calculated on meshes two and four times as fine. For longer waves than were calculated, both are taken to fall as the square of the frequency. What the full solution of the Boltzmann equation adds to the relaxation times' result was taken from a mesh of 9,261 wavevectors, and the tunnelling between branches was added."], "known_error": "This method missed our pass mark against measurements at 300 K. For 11 impurities that give few free carriers, r²SCAN's added thermal resistivity is typically off by a factor of 1.6, either way, where the mark was 1.5. The worst three are off by 2.5 to 3, and the conductivity itself typically by 22%. Of 21 pairs of their samples that differ clearly, 15 are in the right order. A twelfth impurity gave no result. It's much worse for dopants that give free carriers. For five in Si, 3C-SiC and GaN, the measured added resistivity is typically four times r²SCAN's, and can be far more, probably because the carriers' own scattering is left out. So these values aren't those of a crystal with that many free carriers. The change in the force constants is cut off beyond the nearest atoms, in every method alike. Against r²SCAN's own forces for a frozen sound wave, on ten dopants, that put the bonds' part of the scattering off by about 10% in the middle of the acoustic band, and by a typical factor of 1.5 (2.7 at worst) at the lowest frequencies tested, either way. Against published calculations of 12 defects, r²SCAN's added resistivity is within 40% for nine. For three shallow dopants it's about two to four times smaller than theirs, which we haven't explained."}, "results": {"r²SCAN": {"mean_conductivity_at_300_K_without_free_carriers_W_per_m_K": {"pure": 2250, "1e17 per cm³": 2230, "1e18 per cm³": 2090, "1e19 per cm³": 1500, "1e20 per cm³": 558, "1e21 per cm³": 159}, "defects_per_cm3_that_lower_it_by": {"a tenth": 1.5e+18, "half": 2.3e+19}, "with_1e20_defects_per_cm3": {"fall_at_300_K_percent": 75, "added_thermal_resistivity_at_300_K_m_K_per_kW": 1.3, "conductivity_at_300_K_with_part_of_the_scattering_W_per_m_K": {"the change of mass alone": 589, "the change of the bonds alone": 788}, "other_conductivities_W_per_m_K": {"at 200 K": {"pure": 4770, "with_defects": 850}, "at 400 K": {"pure": 1540, "with_defects": 496}, "at 600 K": {"pure": 964, "with_defects": 429}, "with boundaries that limit free paths to 20 nm, at 300 K": {"pure": 77.9, "with_defects": 63.6}, "with boundaries that limit free paths to 100 nm, at 300 K": {"pure": 314, "with_defects": 175}, "with boundaries that limit free paths to 1000 nm, at 300 K": {"pure": 1220, "with_defects": 339}}, "below_which_half_of_the_heat_is_carried_by_relaxation_times_at_300_K": {"frequency_THz": {"pure": 14}, "free_path_nm": {"pure": 500}}, "mean_scattering_rates_of_phonons_at_300_K_per_ns": {"4 THz": {"by_the_defects": 2.2, "by_their_mass_alone": 1.1, "by_their_bonds_alone": 0.26, "in_the_pure_crystal": 4.3}, "6 THz": {"by_the_defects": 95, "by_their_mass_alone": 9.1, "by_their_bonds_alone": 1.4, "in_the_pure_crystal": 8.7}, "8 THz": {"by_the_defects": 250, "by_their_mass_alone": 71, "by_their_bonds_alone": 5.3, "in_the_pure_crystal": 13}, "12 THz": {"by_the_defects": 52, "by_their_mass_alone": 300, "by_their_bonds_alone": 110, "in_the_pure_crystal": 19}, "16 THz": {"by_the_defects": 92, "by_their_mass_alone": 80, "by_their_bonds_alone": 140, "in_the_pure_crystal": 21}, "24 THz": {"by_the_defects": 100, "by_their_mass_alone": 75, "by_their_bonds_alone": 93, "in_the_pure_crystal": 40}}}, "lowest_resonance": {"frequency_THz": 7.0}, "the_guest's_neighbours": [{"to": "4 C", "distance_Å": 1.82, "stretching_constant_eV_per_Å2": 18.5}], "C's_neighbours_in_the_pure_crystal": [{"to": "4 C", "distance_Å": 1.54, "stretching_constant_eV_per_Å2": 13.8}], "principal_stiffnesses_against_moving_that_atom_alone_eV_per_Å2": {"Zn": [29.8, 29.8, 29.8], "C in the pure crystal": [46.2, 46.2, 46.2]}}, "HSE06": {"mean_conductivity_at_300_K_without_free_carriers_W_per_m_K": {"pure": 2510, "1e17 per cm³": 2480, "1e18 per cm³": 2320, "1e19 per cm³": 1650, "1e20 per cm³": 610, "1e21 per cm³": 172}, "defects_per_cm3_that_lower_it_by": {"a tenth": 1.5e+18, "half": 2.3e+19}, "with_1e20_defects_per_cm3": {"fall_at_300_K_percent": 76, "added_thermal_resistivity_at_300_K_m_K_per_kW": 1.2, "conductivity_at_300_K_with_part_of_the_scattering_W_per_m_K": {"the change of mass alone": 647, "the change of the bonds alone": 868}, "other_conductivities_W_per_m_K": {"at 200 K": {"pure": 5440, "with_defects": 927}, "at 400 K": {"pure": 1700, "with_defects": 540}, "at 600 K": {"pure": 1060, "with_defects": 469}, "with boundaries that limit free paths to 20 nm, at 300 K": {"pure": 79.3, "with_defects": 65.0}, "with boundaries that limit free paths to 100 nm, at 300 K": {"pure": 323, "with_defects": 181}, "with boundaries that limit free paths to 1000 nm, at 300 K": {"pure": 1300, "with_defects": 357}}, "below_which_half_of_the_heat_is_carried_by_relaxation_times_at_300_K": {"frequency_THz": {"pure": 14}, "free_path_nm": {"pure": 580}}, "mean_scattering_rates_of_phonons_at_300_K_per_ns": {"4 THz": {"by_the_defects": 2.3, "by_their_mass_alone": 1.0, "by_their_bonds_alone": 0.26, "in_the_pure_crystal": 3.3}, "6 THz": {"by_the_defects": 130, "by_their_mass_alone": 8.4, "by_their_bonds_alone": 1.5, "in_the_pure_crystal": 6.9}, "8 THz": {"by_the_defects": 180, "by_their_mass_alone": 62, "by_their_bonds_alone": 5.8, "in_the_pure_crystal": 11}, "12 THz": {"by_the_defects": 49, "by_their_mass_alone": 320, "by_their_bonds_alone": 150, "in_the_pure_crystal": 17}, "16 THz": {"by_the_defects": 91, "by_their_mass_alone": 83, "by_their_bonds_alone": 130, "in_the_pure_crystal": 19}, "24 THz": {"by_the_defects": 110, "by_their_mass_alone": 74, "by_their_bonds_alone": 96, "in_the_pure_crystal": 38}}}, "lowest_resonance": {"frequency_THz": 6.8}, "the_guest's_neighbours": [{"to": "4 C", "distance_Å": 1.81, "stretching_constant_eV_per_Å2": 19.5}], "C's_neighbours_in_the_pure_crystal": [{"to": "4 C", "distance_Å": 1.53, "stretching_constant_eV_per_Å2": 15.6}], "principal_stiffnesses_against_moving_that_atom_alone_eV_per_Å2": {"Zn": [29.8, 29.8, 30.0], "C in the pure crystal": [48.9, 48.9, 48.9]}}, "PBEsol": {"mean_conductivity_at_300_K_without_free_carriers_W_per_m_K": {"pure": 2220, "1e17 per cm³": 2200, "1e18 per cm³": 2060, "1e19 per cm³": 1490, "1e20 per cm³": 562, "1e21 per cm³": 158}, "defects_per_cm3_that_lower_it_by": {"a tenth": 1.5e+18, "half": 2.4e+19}, "with_1e20_defects_per_cm3": {"fall_at_300_K_percent": 75, "added_thermal_resistivity_at_300_K_m_K_per_kW": 1.3, "conductivity_at_300_K_with_part_of_the_scattering_W_per_m_K": {"the change of mass alone": 593, "the change of the bonds alone": 807}, "other_conductivities_W_per_m_K": {"at 200 K": {"pure": 4770, "with_defects": 857}, "at 400 K": {"pure": 1510, "with_defects": 497}, "at 600 K": {"pure": 934, "with_defects": 426}, "with boundaries that limit free paths to 20 nm, at 300 K": {"pure": 79.5, "with_defects": 65.0}, "with boundaries that limit free paths to 100 nm, at 300 K": {"pure": 319, "with_defects": 178}, "with boundaries that limit free paths to 1000 nm, at 300 K": {"pure": 1210, "with_defects": 343}}, "below_which_half_of_the_heat_is_carried_by_relaxation_times_at_300_K": {"frequency_THz": {"pure": 14}, "free_path_nm": {"pure": 490}}, "mean_scattering_rates_of_phonons_at_300_K_per_ns": {"4 THz": {"by_the_defects": 2.4, "by_their_mass_alone": 1.2, "by_their_bonds_alone": 0.27, "in_the_pure_crystal": 4.1}, "6 THz": {"by_the_defects": 100, "by_their_mass_alone": 10, "by_their_bonds_alone": 1.5, "in_the_pure_crystal": 8.2}, "8 THz": {"by_the_defects": 240, "by_their_mass_alone": 83, "by_their_bonds_alone": 5.5, "in_the_pure_crystal": 13}, "12 THz": {"by_the_defects": 53, "by_their_mass_alone": 250, "by_their_bonds_alone": 110, "in_the_pure_crystal": 19}, "16 THz": {"by_the_defects": 96, "by_their_mass_alone": 75, "by_their_bonds_alone": 140, "in_the_pure_crystal": 22}, "24 THz": {"by_the_defects": 100, "by_their_mass_alone": 78, "by_their_bonds_alone": 86, "in_the_pure_crystal": 42}}}, "lowest_resonance": {"frequency_THz": 7.0}, "the_guest's_neighbours": [{"to": "4 C", "distance_Å": 1.81, "stretching_constant_eV_per_Å2": 19.0}], "C's_neighbours_in_the_pure_crystal": [{"to": "4 C", "distance_Å": 1.54, "stretching_constant_eV_per_Å2": 14.2}], "principal_stiffnesses_against_moving_that_atom_alone_eV_per_Å2": {"Zn": [29.6, 29.6, 29.8], "C in the pure crystal": [45.1, 45.1, 45.1]}}}, "agreement": "At 300 K, 1e20 of these defects per cm³ lower the mean conductivity by 75% in r²SCAN, 76% in HSE06 and 75% in PBEsol. So the methods agree closely on the added resistivity, whose largest value is 1.08 times the smallest. Beside that of the C that it replaces, the guest's mean stiffness is 36% lower in r²SCAN, 39% lower in HSE06 and 34% lower in PBEsol. In every method the change of mass alone scatters more than that of the bonds. The lowest resonance is at 7.0 THz in r²SCAN, 6.8 THz in HSE06 and 7.0 THz in PBEsol.", "structure": {"host": {"cell_in_Å": {"r²SCAN": {"a": 3.561}, "HSE06": {"a": 3.543}, "PBEsol": {"a": 3.555}}, "sites_in_r²SCAN": [["C", "8a", 0.125, 0.125, 0.125]], "origin_choice": 2, "starting_structure": "a measured one from the Crystallography Open Database"}, "the_guest's_place_in_r²SCAN_as_fractions_of_the_cell": [0.125, 0.125, 0.125], "nearby_atoms_in_r²SCAN_in_Å_from_the_guest_with_x_along_a_and_y_in_the_plane_of_a_and_b": [["Zn", 0.0, 0.0, 0.0], ["C", 1.05, -1.05, 1.05], ["C", 1.05, 1.05, -1.05], ["C", -1.05, 1.05, 1.05], ["C", -1.05, -1.05, -1.05], ["C", -0.01, 1.81, 1.81], ["C", -0.01, -1.81, -1.81], ["C", -1.81, -1.81, -0.01], ["C", -1.81, 0.01, 1.81], ["C", 1.81, 1.81, -0.01], ["C", 1.81, 0.01, -1.81], ["C", 0.01, 1.81, -1.81], ["C", -1.81, -0.01, -1.81], ["C", -1.81, 1.81, 0.01], ["C", 0.01, -1.81, 1.81], ["C", 1.81, -1.81, 0.01], ["C", 1.81, -0.01, 1.81]]}, "notes": {"on all the methods": ["These values are for this defect alone, spread at random, with no clusters or precipitates. The higher concentrations may be far more than the crystal can dissolve.", "A charged defect comes with free carriers or with other defects that balance its charge, and their own scattering is left out, as is any heat that carriers conduct. For a shallow dopant, the free carriers can scatter more than the dopant does.", "Scattering by the defect's spin, or by its hopping between equivalent distortions, is left out.", "In r²SCAN the defect has less symmetry in the small supercell than in the large one. So where HSE06 and PBEsol split neighbours or stiffnesses that are alike in r²SCAN, that's probably their small supercell's doing.", "Spin–orbit coupling is left out.", "In r²SCAN, the added resistivity at 1e20 per cm³ changes by 1% without the finest mesh of wavevectors, by relaxation times, and by 3% if the second neighbours' own force constants come from the strain alone.", "In the small supercell, one k-point leaves a force of up to 0.29 eV/Å in r²SCAN on the structure that was relaxed with several. So the defect feels its periodic images strongly there, and the other methods' differences from r²SCAN are less sure.", "The pure crystal's own force constants and scattering rates were calculated once beforehand, in 65 core-hours, which the runs below leave out.", "VASP prints its BRMIX warning once in a charged cell's first, rough run, since that starts from neutral atoms' density. That one is harmless."]}, "run_times": ["r²SCAN relaxation in VASP, 2 runs (64 to 216 atoms): 323 to 1,031 s each on 32 vCPUs (AMD EPYC).", "r²SCAN relaxation in VASP (64 atoms): 132 s on 16 vCPUs (Intel Xeon).", "r²SCAN force constants in VASP (64 atoms): 657 s on 16 vCPUs (Intel Xeon).", "the change in the force constants, and the supercell's stability, 4 runs: 1 to 2 s each on 4 vCPUs (AMD EPYC, Intel Xeon).", "r²SCAN force constants in VASP, 2 runs (216 atoms): 689 to 1,110 s each on 32 vCPUs (Intel Xeon).", "the T-matrix, and the Boltzmann equation in phono3py, 3 runs: 281 to 342 s each on 16 vCPUs (AMD EPYC, Intel Xeon).", "the scattering's phase shifts, for any resonances, 3 runs: 83 to 99 s each on 16 vCPUs (AMD EPYC, Intel Xeon).", "HSE06 relaxation in VASP (64 atoms): 326 s on 16 vCPUs (AMD EPYC).", "HSE06 single point, with the orbitals' phases, in VASP (64 atoms): 161 s on 16 vCPUs (AMD EPYC).", "HSE06 force constants in VASP (64 atoms): 1,789 s on 16 vCPUs (AMD EPYC).", "PBEsol relaxation in VASP (64 atoms): 65 s on 16 vCPUs (AMD EPYC).", "PBEsol force constants in VASP (64 atoms): 235 s on 16 vCPUs (AMD EPYC)."]}